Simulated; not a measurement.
{"formula": "Mg2C", "space_group": "Fm-3m", "property": "point defect", "of": {"defect": "Sc on Mg's site"}, "method": {"name": "HSE06 supercell at one k-point, with the atoms held where r²SCAN left them after a search in PBEsol, and corrected for its size", "program": "VASP 6.6.1, with our DFT code for the band gap and the permittivities, and pydefect 0.10.1 for the correction", "known_error": "Twenty donors' levels were 0.13 eV from measured ones on average, but the eight deeper than 0.1 eV were 0.3 off and the worst 1.2."}, "notes": ["Charges from +1 to −1 were calculated, in a supercell of 60 atoms whose images lie 10.1 Å apart. There, at one mean-value k-point, away from Γ, VASP relaxed ten defect structures with PBEsol, and then, with r²SCAN, the best at each charge that the defect held. A relaxation stops, often at its first step in the second functional, once it is predicted to gain under 4 meV more in the first or 8 meV in the second, and that gain is counted. One that runs out of steps may have up to 50 meV left. The size correction (after Kumagai and Oba) uses a static permittivity of 15.1.", "Only the nearest neighbours are listed, so longer bonds may be left out.", "A shallow level's depth isn't the hybrid's own, since the model takes its mass and permittivity from the study in r²SCAN.", "The remaining notes are on the crystal's structure and ground state.", "The gap in r²SCAN is typically 20 to 30% too narrow, by our tests."], "caution": "Some of these results are doubtful; see the notes after them.", "structure": {"cell": {"a": 5.422}, "sites": [["Mg", "8c", 0.25, 0.25, 0.25], ["C", "4a", 0, 0, 0]], "relaxed_in": "r²SCAN", "starting_structure": "a calculated one from the Materials Cloud three-dimensional crystals database, as copied in the data set Massive Atomic Diversity"}, "values": {"host_band_gap_eV": 1.4, "stable_charges": [1, 0], "transition_levels": [{"charges": "+1/0", "above_valence_band_eV": 1.38, "below_conduction_band_eV": 0.02, "kind": "shallow donor"}]}, "ground_state": {"method": "r²SCAN", "program": "our DFT code", "energy_above_hull_meV_per_atom": 161, "magnetic_order": "none"}, "notes_on_the_results": {"notes": ["VASP then ran HSE06 on two of the defect's structures and on the perfect cell, with the atoms held. Those are the states that were stable in r²SCAN or might become so, with any other spin that lay lowest in PBEsol but that neither of the two could hold, and the hybrid hasn't tested any other charge. The valence-band top is the perfect cell's highest level, moved by r²SCAN's step from its k-point to the true top, and the gap of 1.4 eV is HSE06's by our DFT code.", "As the Fermi level rises through the gap, the defect's charge goes from +1 to 0. (+1/0) is shallow: no deeper state of its electron was found, and a hydrogen-like model with a calculated band mass of 0.27 free-electron masses binds it by roughly 0.016 eV. No negative state was found to be stable in the gap.", "Counting from the valence-band top, the study from r²SCAN's energies, in the same gap, has (+1/0) shallow, about 0.016 eV from the conduction-band bottom by a hydrogen-like model.", "At a charge of +1, it has 4 C at 2.28 Å and 6 Mg at 2.79 Å, where Mg had 4 C at 2.35 Å and 6 Mg at 2.71 Å.", "In HSE06 some of the charge is in a band at a charge of 0, so that state is left out.", "Where Sc has a partly filled d or f shell, its levels are less sure, since its structures and spins come from semilocal functionals, and a hybrid too can misplace such a shell. At a charge of −1 the extra electrons spread widely from each of the search's usual starting structures that settled in PBEsol, whose conduction band lies too low. So four distorted starting structures were relaxed again at a k-point where that band lies 0.58 eV higher. None gave a settled structure with those electrons localised in the gap. A DX centre isn't ruled out.", "These further numbers aren't settled. A state at a charge of 0 isn't counted, since some of the charge is in a band. If it is counted, then by HSE06's own states, at +1 and 0, (+1/0) lies 0.41 eV inside the conduction band. The energy of so spread an electron depends on the cell. At its one k-point, the perfect crystal's lowest empty level lies 0.81 eV above the conduction-band bottom, and the electron gains up to 0.16 eV by exchange with itself."]}, "run_times": {"this_property": ["Our DFT code, r²SCAN single point (3 atoms, 6×6×6 k-mesh): 4 s on 4 vCPUs (AMD EPYC).", "Our DFT code, HSE06 single point with band energies, 2 runs (3 atoms, 7×7×7 k-mesh): 7 s (bands at 1 k-point) and 10 s (bands at 3 k-points) on 16 vCPUs (AMD EPYC).", "Our DFT code, r²SCAN single point with band energies (3 atoms, 432 k-points, bands at 4 k-points): 4 s on 4 vCPUs (AMD EPYC).", "Our DFT code, r²SCAN DFPT Γ-point phonons, permittivity and Born charges with their ground state (3 atoms, 7×7×7 k-mesh, further k-points of its own for the field's response): 9 s on 4 vCPUs (AMD EPYC).", "pydefect, finite-size charge corrections, 10 runs: 2 to 3 s each on 4 vCPUs, summing to 21 s.", "Its runs, timed or not, include those on the perfect crystal, and the semilocal search for the defect's structures."]}}